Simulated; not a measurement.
{"subject": "A step of wet etching: the Si–N bond of Si(SiH₃)(NH₂)₂–NHSiH₃, attacked in water by water, with 3 further water molecules", "context": "The cluster is a free molecule that stands for one site of silicon-rich nitride, with no lattice to hold it. The etchant is met in rinses and every aqueous bath. Clusters and etchants are crossed systematically, so this needn't be a workable etch, and one step's rate isn't a film's etch rate.", "cluster_smiles": "N[Si:1](N)([SiH3])[NH:2][SiH3]", "etchant_smiles": "[OH2:3]", "numbered_atoms": "1 is the centre, 2 leaves it, and 3 or an atom like it attacks. Protons on N, O, S and halogens are free to move, so the names are of the starting forms.", "total_charge": 0, "method": {"search": "A learned potential (OrbMol-v2), with a correction for the solvent that we fitted to DFT, searched at random for the complexes, intermediates and saddles, with protons passing directly or by way of the other molecules. It kept only paths on which the named etchant breaks the named bond, though a water may bind the centre too, and which leave the cluster's other bonds whole. So an attack by another of the molecules, on another bond or on a capping group may be faster. Most of that search ran on a quicker network that we taught to copy the potential, which then refined the lowest. All structures are closed shells, so no path by way of radicals, or of the solid's own electrons and holes, was searched.", "structures_and_vibrations": "B3LYP-D4 in PySCF, in a C-PCM continuum of water with SMD's radii (but at least 2 Å for metals), then converged the lowest candidates, followed each saddle downhill to both its ends by relaxations in short steps, and gave the vibrations, by differences of its forces. Its basis is def2-SVP on H to F, and def2-TZVP on heavier atoms without the main groups' f functions, with diffuse functions on N, chalcogens and halogens. Every structure, vibration and energy here is from DFT or beyond. ", "energies": "Final energies are single points by PySCF, in the def2-TZVPD basis with density fitting, in SMD's continuum of water at 25 °C, with SMD18's radii for Br and I and at least 2 Å for each metal. Elements past Kr have def2's scalar-relativistic core potentials, and there is no other relativity, no spin–orbit coupling and no counterpoise correction. The second continuum is C-PCM, with 1.2 times the van der Waals radii (1.32 Å for H, and at least 2.4 Å for metals) and no surface tensions. The values in a vacuum are on the same structures. There most ions with two or more negative charges don't bind their last electrons, which only the basis holds in. CCSD(T) is a composite estimate of its basis limit in a vacuum, with ωB97M-V's solvation energy added: Hartree–Fock in quadruple zeta, MP2's correlation extrapolated from triple and quadruple zeta (both by PySCF), and Psi4's DLPNO-CCSD(T) less its local MP2 in triple zeta, with its normal cut-offs, but for a tight one on pairs and looser ones on triples. The bases are jun-cc-pV(n+d)Z for H, B to F and Al to Cl, cc-pwCVnZ for the d block, and aug-cc-pwCVnZ less its highest diffuse shell for the heavier p block, with core potentials from Cu on. The d block's outer cores and the heavier p block's d shells are correlated, and other cores are frozen. On 14 small reactions of ours, the local approximation was 0.014 eV (0.6% of their mean size) from canonical CCSD(T) on average, and at most 0.04 eV (3%), and bound every complex a little too weakly.", "charges_and_bond_orders": "Charges, Wiberg's bond orders (both in intrinsic atomic orbitals) and frontier levels are ωB97M-V's in SMD. Atoms are numbered by their lines in that point's own structure, and angles are in degrees.", "free_energies": "A free energy adds to each method's energy the zero-point and thermal terms of a rigid rotor and harmonic oscillator, with Grimme's free-rotor entropy for soft modes, at 1 mol/L. Each state is the lowest arrangement that was found for it, with no symmetry number or entropy of conformers, so values are for one bond. Changes of conformer and of hydrogen bonds, the moves of protons away from an intermediate's centre or within the reactants' and products' complexes, and a metal's uptake of water are all taken to be fast.", "barriers_and_rates": "The barrier is the largest rise in free energy along the path, from the separate reactants, their complex, or any intermediate that is reached before that rise's top. B3LYP-D4, with estimated thermal terms, judges which minima off the path are so reached. But where such a minimum seemed deep enough to raise the barrier, and its way in lay within about 30 kJ/mol of that top, ωB97M-V at 25 °C settles it for all methods. Every method's barrier is along the path that is lowest by ωB97M-V, which needn't be its own lowest. Rates are Eyring's, with no tunnelling or recrossing. The continuum is that of pure water at 25 °C at every temperature, which is a rough stand-in for a hot or concentrated bath, and its own entropy is counted in the energy. Bringing molecules together costs a gas's entropy here, so a barrier from the separate reactants probably grows too fast with temperature, by roughly 15 kJ/mol in 100 K, and these rates give no reliable activation energy."}, "known_errors": "These calculations missed their check against measurements, in every method. On 31 measured rates of molecules in water, ωB97M-V's barriers are 13 kJ/mol (17%) off on average, which is over a hundredfold in rate. It orders 49 of 53 clearly different pairs of molecules' rates rightly, but its differences are about as far off as the measured ones are large. Against 19 etch rates of Si, Ge and their compounds, each taken as one site's barrier, it's 27 kJ/mol (30%) off, and orders only 16 of 21 clear pairs rightly, so it doesn't predict selectivities. Its 22 activation energies are 30 kJ/mol (51%) too low on average. No molecule tested an oxidation, fluoride's attack on Si, or any bond of Si or Ge but Si–O, and nothing tested HfO₂, ZrO₂, a low-k film or any III–V compound but AlN. For Si–N bonds, ωB97M-V's barriers are 38 kJ/mol (40%) too low on average against six etch rates of silicon nitride, and they wrongly make it faster than silica in dilute HF. In our own tests, three new searches in place of the one, with an earlier and less thorough way of following them up, moved 102 barriers by 4 kJ/mol (6%) on average, 13 of them by over 10, and by at most 26. Converging and vibrating the structures again in a triple-zeta basis on every atom moved 21 smaller cases' barriers by 1.2 kJ/mol (1.4%) on average, and by at most 4. The forces leave out the grid's response. Adding it, on a finer grid, moved 34 structures' free energies by 0.3 kJ/mol on average (0.4% of a typical barrier), and by at most 3.", "separate_reactants": {"about": "The zero of every level is the cluster alone at 1 mol/L, and the etchant together with its waters at 13.8 mol/L, which is pure water's 55.3 shared among such clusters, each in the continuum.", "cluster": {"centre": "Si2", "centre's_charge": 1.38, "centre's_neighbours": [{"atoms": "Si2–N5", "group": "NH(Si), which leaves", "length_ang": 1.729, "bond_order": 0.77, "charge": -1.19, "hydrogen_bonds_accepted": 0}, {"atoms": "Si2–N1", "group": "NH₂", "length_ang": 1.723, "bond_order": 0.83, "charge": -1.04, "hydrogen_bonds_accepted": 0, "angle_from_the_leaving_atom": 106}, {"atoms": "Si2–N3", "group": "NH₂", "length_ang": 1.726, "bond_order": 0.81, "charge": -1.04, "hydrogen_bonds_accepted": 0, "angle_from_the_leaving_atom": 103}, {"atoms": "Si2–Si4", "group": "SiH₃", "length_ang": 2.352, "bond_order": 0.91, "charge": 0.29, "angle_from_the_leaving_atom": 114}], "highest_filled_eV": -9.149, "lowest_empty_eV": 0.913}, "etchant_with_its_waters": {"molecules": "4 H₂O", "highest_filled_eV": -11.552}}, "mechanism": "associative: the centre takes a new group, and the bond breaks afterwards", "lowest_path_found": [{"point": "the reactants' complex", "molecules": "Si₃H₁₁N₃ + 4 H₂O", "free_energy_at_25_C_kJ_per_mol": {"ωB97M-V": 16.3, "PBE0-D3(BJ)": 7.8, "r²SCAN-D4": 9.5, "LC-ωPBE-D3(BJ)": 14.0, "ωB97M-V in C-PCM": 23.2}, "energy_without_thermal_terms_by_ωB97M-V_kJ_per_mol": -34.6, "centre": "Si2", "centre's_charge": 1.36, "centre's_neighbours": [{"atoms": "Si2–N5", "group": "NH(Si), which leaves", "length_ang": 1.728, "bond_order": 0.8, "charge": -1.18, "hydrogen_bonds_accepted": 0}, {"atoms": "Si2–N1", "group": "NH₂", "length_ang": 1.738, "bond_order": 0.78, "charge": -1.0, "hydrogen_bonds_accepted": 1, "angle_from_the_leaving_atom": 104}, {"atoms": "Si2–N3", "group": "NH₂", "length_ang": 1.739, "bond_order": 0.79, "charge": -1.01, "hydrogen_bonds_accepted": 1, "angle_from_the_leaving_atom": 117}, {"atoms": "Si2–Si4", "group": "SiH₃", "length_ang": 2.351, "bond_order": 0.91, "charge": 0.32, "angle_from_the_leaving_atom": 109}]}, {"point": "saddle 1", "what": "Between the two ends of its descents, Si2–O10 forms.", "unstable_mode_per_cm": "43i", "that_mode_mostly_changes": ["Si2–O10"], "free_energy_at_25_C_kJ_per_mol": {"ωB97M-V": 73.4, "PBE0-D3(BJ)": 67.4, "r²SCAN-D4": 62.1, "LC-ωPBE-D3(BJ)": 69.5, "ωB97M-V in C-PCM": 76.8}, "energy_without_thermal_terms_by_ωB97M-V_kJ_per_mol": 20.2, "centre": "Si2", "centre's_charge": 1.34, "centre's_neighbours": [{"atoms": "Si2–N5", "group": "NH(Si), which leaves", "length_ang": 1.715, "bond_order": 0.81, "charge": -1.18, "hydrogen_bonds_accepted": 0}, {"atoms": "Si2–N1", "group": "NH₃", "length_ang": 1.855, "bond_order": 0.58, "charge": -0.78, "hydrogen_bonds_accepted": 0, "angle_from_the_leaving_atom": 108}, {"atoms": "Si2–N3", "group": "NH₂", "length_ang": 1.726, "bond_order": 0.84, "charge": -1.04, "hydrogen_bonds_accepted": 0, "angle_from_the_leaving_atom": 108}, {"atoms": "Si2–Si4", "group": "SiH₃", "length_ang": 2.325, "bond_order": 0.94, "charge": 0.37, "angle_from_the_leaving_atom": 119}, {"atoms": "Si2–O10", "group": "OH", "length_ang": 2.667, "bond_order": 0.11, "charge": -0.93, "hydrogen_bonds_accepted": 2, "angle_from_the_leaving_atom": 78}]}, {"point": "intermediate 1", "what": "an adduct", "molecules": "Si₃H₁₃N₃O + 3 H₂O", "free_energy_at_25_C_kJ_per_mol": {"ωB97M-V": -8.8, "PBE0-D3(BJ)": -10.2, "r²SCAN-D4": -14.7, "LC-ωPBE-D3(BJ)": -10.6, "ωB97M-V in C-PCM": -0.3}, "energy_without_thermal_terms_by_ωB97M-V_kJ_per_mol": -71.0, "centre": "Si2", "centre's_charge": 1.39, "centre's_neighbours": [{"atoms": "Si2–N5", "group": "NH(Si), which leaves", "length_ang": 1.744, "bond_order": 0.76, "charge": -1.17, "hydrogen_bonds_accepted": 0}, {"atoms": "Si2–N1", "group": "NH₃", "length_ang": 2.134, "bond_order": 0.35, "charge": -0.77, "hydrogen_bonds_accepted": 0, "angle_from_the_leaving_atom": 86}, {"atoms": "Si2–N3", "group": "NH₂", "length_ang": 1.749, "bond_order": 0.76, "charge": -1.0, "hydrogen_bonds_accepted": 1, "angle_from_the_leaving_atom": 120}, {"atoms": "Si2–Si4", "group": "SiH₃", "length_ang": 2.36, "bond_order": 0.88, "charge": 0.28, "angle_from_the_leaving_atom": 118}, {"atoms": "Si2–O7", "group": "OH", "length_ang": 1.767, "bond_order": 0.55, "charge": -0.88, "hydrogen_bonds_accepted": 1, "angle_from_the_leaving_atom": 95}]}, {"point": "saddle 2", "what": "Between the two ends of its descents, H18 moves from O10 to N5.", "unstable_mode_per_cm": "695i", "that_mode_mostly_changes": ["O10–H18", "N5–H18"], "free_energy_at_25_C_kJ_per_mol": {"ωB97M-V": 36.9, "PBE0-D3(BJ)": 26.0, "r²SCAN-D4": 17.0, "LC-ωPBE-D3(BJ)": 28.6, "ωB97M-V in C-PCM": 46.1}, "energy_without_thermal_terms_by_ωB97M-V_kJ_per_mol": -22.2, "centre": "Si2", "centre's_charge": 1.38, "centre's_neighbours": [{"atoms": "Si2–N5", "group": "NH₂(Si), which leaves", "length_ang": 1.942, "bond_order": 0.5, "charge": -1.02, "hydrogen_bonds_accepted": 0}, {"atoms": "Si2–N1", "group": "NH₃", "length_ang": 2.069, "bond_order": 0.38, "charge": -0.77, "hydrogen_bonds_accepted": 0, "angle_from_the_leaving_atom": 177}, {"atoms": "Si2–N3", "group": "NH₂", "length_ang": 1.735, "bond_order": 0.79, "charge": -1.01, "hydrogen_bonds_accepted": 1, "angle_from_the_leaving_atom": 92}, {"atoms": "Si2–Si4", "group": "SiH₃", "length_ang": 2.366, "bond_order": 0.88, "charge": 0.28, "angle_from_the_leaving_atom": 95}, {"atoms": "Si2–O8", "group": "OH", "length_ang": 1.665, "bond_order": 0.74, "charge": -0.93, "hydrogen_bonds_accepted": 0, "angle_from_the_leaving_atom": 94}], "other_changing_bonds": [{"atoms": "N5–H18", "length_ang": 1.204, "bond_order": 0.53}, {"atoms": "O10–H18", "length_ang": 1.338, "bond_order": 0.33}]}, {"point": "intermediate 2", "what": "an adduct", "molecules": "Si₃H₁₄N₃O⁺ + OH⁻ + 2 H₂O", "free_energy_at_25_C_kJ_per_mol": {"ωB97M-V": 32.4, "PBE0-D3(BJ)": 26.6, "r²SCAN-D4": 17.8, "LC-ωPBE-D3(BJ)": 25.8, "ωB97M-V in C-PCM": 39.6}, "energy_without_thermal_terms_by_ωB97M-V_kJ_per_mol": -29.7, "centre": "Si2", "centre's_charge": 1.39, "centre's_neighbours": [{"atoms": "Si2–N5", "group": "NH₂(Si), which leaves", "length_ang": 2.018, "bond_order": 0.43, "charge": -0.95, "hydrogen_bonds_accepted": 0}, {"atoms": "Si2–N1", "group": "NH₃", "length_ang": 2.034, "bond_order": 0.41, "charge": -0.77, "hydrogen_bonds_accepted": 0, "angle_from_the_leaving_atom": 178}, {"atoms": "Si2–N3", "group": "NH₂", "length_ang": 1.721, "bond_order": 0.82, "charge": -1.03, "hydrogen_bonds_accepted": 0, "angle_from_the_leaving_atom": 89}, {"atoms": "Si2–Si4", "group": "SiH₃", "length_ang": 2.366, "bond_order": 0.88, "charge": 0.26, "angle_from_the_leaving_atom": 92}, {"atoms": "Si2–O8", "group": "OH", "length_ang": 1.646, "bond_order": 0.77, "charge": -0.96, "hydrogen_bonds_accepted": 0, "angle_from_the_leaving_atom": 94}]}, {"point": "saddle 3", "what": "Between the two ends of its descents, H25 moves from O8 to O9.", "unstable_mode_per_cm": "792i", "that_mode_mostly_changes": ["O9–H25", "O8–H25"], "free_energy_at_25_C_kJ_per_mol": {"ωB97M-V": 27.7, "PBE0-D3(BJ)": 21.5, "r²SCAN-D4": 11.4, "LC-ωPBE-D3(BJ)": 21.8, "ωB97M-V in C-PCM": 36.6}, "energy_without_thermal_terms_by_ωB97M-V_kJ_per_mol": -25.8, "note": "By ωB97M-V, with the thermal terms, it lies under a neighbouring minimum, and so is no barrier from that side.", "centre": "Si2", "centre's_charge": 1.39, "centre's_neighbours": [{"atoms": "Si2–N5", "group": "NH₂(Si), which leaves", "length_ang": 2.061, "bond_order": 0.39, "charge": -0.95, "hydrogen_bonds_accepted": 0}, {"atoms": "Si2–N1", "group": "NH₃", "length_ang": 2.05, "bond_order": 0.39, "charge": -0.77, "hydrogen_bonds_accepted": 0, "angle_from_the_leaving_atom": 175}, {"atoms": "Si2–N3", "group": "NH₂", "length_ang": 1.728, "bond_order": 0.8, "charge": -1.04, "hydrogen_bonds_accepted": 0, "angle_from_the_leaving_atom": 88}, {"atoms": "Si2–Si4", "group": "SiH₃", "length_ang": 2.369, "bond_order": 0.86, "charge": 0.24, "angle_from_the_leaving_atom": 91}, {"atoms": "Si2–O8", "group": "O", "length_ang": 1.618, "bond_order": 0.87, "charge": -1.05, "hydrogen_bonds_accepted": 1, "angle_from_the_leaving_atom": 94}], "other_changing_bonds": [{"atoms": "O8–H25", "length_ang": 1.211, "bond_order": 0.42}, {"atoms": "O9–H25", "length_ang": 1.208, "bond_order": 0.43}]}, {"point": "intermediate 3", "what": "an adduct", "molecules": "Si₃H₁₃N₃O + 3 H₂O", "free_energy_at_25_C_kJ_per_mol": {"ωB97M-V": 13.5, "PBE0-D3(BJ)": 8.3, "r²SCAN-D4": 2.7, "LC-ωPBE-D3(BJ)": 7.0, "ωB97M-V in C-PCM": 27.9}, "energy_without_thermal_terms_by_ωB97M-V_kJ_per_mol": -49.1, "centre": "Si2", "centre's_charge": 1.38, "centre's_neighbours": [{"atoms": "Si2–N5", "group": "NH₂(Si), which leaves", "length_ang": 2.107, "bond_order": 0.35, "charge": -0.94, "hydrogen_bonds_accepted": 0}, {"atoms": "Si2–N1", "group": "NH₃", "length_ang": 2.031, "bond_order": 0.41, "charge": -0.76, "hydrogen_bonds_accepted": 0, "angle_from_the_leaving_atom": 177}, {"atoms": "Si2–N3", "group": "NH₂", "length_ang": 1.749, "bond_order": 0.76, "charge": -1.0, "hydrogen_bonds_accepted": 1, "angle_from_the_leaving_atom": 88}, {"atoms": "Si2–Si4", "group": "SiH₃", "length_ang": 2.364, "bond_order": 0.87, "charge": 0.27, "angle_from_the_leaving_atom": 91}, {"atoms": "Si2–O8", "group": "O", "length_ang": 1.604, "bond_order": 0.9, "charge": -1.06, "hydrogen_bonds_accepted": 2, "angle_from_the_leaving_atom": 89}]}, {"point": "saddle 4", "what": "Between the two ends of its descents, Si2–N5 breaks.", "unstable_mode_per_cm": "83i", "that_mode_mostly_changes": ["Si2–N5"], "free_energy_at_25_C_kJ_per_mol": {"ωB97M-V": 17.5, "PBE0-D3(BJ)": 15.3, "r²SCAN-D4": 8.5, "LC-ωPBE-D3(BJ)": 14.4, "ωB97M-V in C-PCM": 32.2}, "energy_without_thermal_terms_by_ωB97M-V_kJ_per_mol": -41.4, "centre": "Si2", "centre's_charge": 1.39, "centre's_neighbours": [{"atoms": "Si2–N5", "group": "NH₂(Si), which leaves", "length_ang": 2.581, "bond_order": 0.16, "charge": -0.99, "hydrogen_bonds_accepted": 0}, {"atoms": "Si2–N1", "group": "NH₃", "length_ang": 1.943, "bond_order": 0.48, "charge": -0.77, "hydrogen_bonds_accepted": 0, "angle_from_the_leaving_atom": 175}, {"atoms": "Si2–N3", "group": "NH₂", "length_ang": 1.741, "bond_order": 0.78, "charge": -1.01, "hydrogen_bonds_accepted": 1, "angle_from_the_leaving_atom": 81}, {"atoms": "Si2–Si4", "group": "SiH₃", "length_ang": 2.357, "bond_order": 0.89, "charge": 0.29, "angle_from_the_leaving_atom": 85}, {"atoms": "Si2–O8", "group": "O", "length_ang": 1.586, "bond_order": 0.98, "charge": -1.05, "hydrogen_bonds_accepted": 2, "angle_from_the_leaving_atom": 85}], "other_imaginary_modes_counted_as_real_per_cm": ["57i"]}, {"point": "the products' complex", "molecules": "Si₂H₁₀N₂O₂ + SiH₅N + 2 H₂O", "free_energy_at_25_C_kJ_per_mol": {"ωB97M-V": -34.0, "PBE0-D3(BJ)": -33.0, "r²SCAN-D4": -43.3, "LC-ωPBE-D3(BJ)": -33.4, "ωB97M-V in C-PCM": -25.5}, "energy_without_thermal_terms_by_ωB97M-V_kJ_per_mol": -97.5, "centre": "Si2", "centre's_charge": 1.44, "centre's_neighbours": [{"atoms": "Si2–N5", "group": "NH₂(Si), which leaves", "length_ang": 3.925, "bond_order": 0, "charge": -1.01, "hydrogen_bonds_accepted": 1}, {"atoms": "Si2–N1", "group": "NH₃", "length_ang": 2.113, "bond_order": 0.35, "charge": -0.77, "hydrogen_bonds_accepted": 0}, {"atoms": "Si2–N3", "group": "NH₂", "length_ang": 1.75, "bond_order": 0.76, "charge": -1.0, "hydrogen_bonds_accepted": 1}, {"atoms": "Si2–Si4", "group": "SiH₃", "length_ang": 2.359, "bond_order": 0.87, "charge": 0.27}, {"atoms": "Si2–O7", "group": "OH", "length_ang": 1.692, "bond_order": 0.69, "charge": -0.92, "hydrogen_bonds_accepted": 0}, {"atoms": "Si2–O8", "group": "OH", "length_ang": 1.738, "bond_order": 0.61, "charge": -0.92, "hydrogen_bonds_accepted": 1}], "imaginary_modes_counted_as_real_per_cm": ["38i"]}], "barrier": {"at_25_C_kJ_per_mol": {"ωB97M-V": 73.4, "PBE0-D3(BJ)": 67.4, "r²SCAN-D4": 62.1, "LC-ωPBE-D3(BJ)": 69.5, "ωB97M-V in C-PCM": 76.8}, "range_over_the_methods_kJ_per_mol": 14.7, "that_range_as_percent_of_ωB97M-V's_barrier": 20, "by_ωB97M-V_it_runs": "from the separate reactants to saddle 1", "its_parts_by_ωB97M-V_kJ_per_mol": {"energy_in_a_vacuum": 22.4, "the_continuum": -2.2, "zero_point_energy": 6.9, "thermal_enthalpy": -2.1, "minus_T_times_entropy": 48.4}, "the_same_rise_by_the_structures'_B3LYP-D4_kJ_per_mol": 70.3}, "rates": [{"celsius": 25, "barrier_by_ωB97M-V_kJ_per_mol": 73.4, "log10_of_the_rate_per_second_in_pure_water": {"ωB97M-V": -0.1, "PBE0-D3(BJ)": 1.0, "r²SCAN-D4": 1.9, "LC-ωPBE-D3(BJ)": 0.6, "ωB97M-V in C-PCM": -0.7}}, {"celsius": 80, "barrier_by_ωB97M-V_kJ_per_mol": 83.0, "log10_of_the_rate_per_second_in_pure_water": {"ωB97M-V": 0.6, "PBE0-D3(BJ)": 1.5, "r²SCAN-D4": 2.3, "LC-ωPBE-D3(BJ)": 1.2, "ωB97M-V in C-PCM": 0.1}}, {"celsius": 160, "barrier_by_ωB97M-V_kJ_per_mol": 97.1, "log10_of_the_rate_per_second_in_pure_water": {"ωB97M-V": 1.3, "PBE0-D3(BJ)": 2.0, "r²SCAN-D4": 2.6, "LC-ωPBE-D3(BJ)": 1.7, "ωB97M-V in C-PCM": 0.8}}], "other_minima": [{"point": "intermediate 4", "what": "an adduct", "molecules": "Si₃H₁₃N₃O + 3 H₂O", "free_energy_at_25_C_kJ_per_mol": {"ωB97M-V": -10.9, "PBE0-D3(BJ)": -15.2, "r²SCAN-D4": -22.2, "LC-ωPBE-D3(BJ)": -18.1, "ωB97M-V in C-PCM": 7.4}, "energy_without_thermal_terms_by_ωB97M-V_kJ_per_mol": -65.8, "centre": "Si2", "centre's_charge": 1.38, "centre's_neighbours": [{"atoms": "Si2–N5", "group": "NH(Si), which leaves", "length_ang": 1.743, "bond_order": 0.76, "charge": -1.18, "hydrogen_bonds_accepted": 0}, {"atoms": "Si2–N1", "group": "NH₃", "length_ang": 2.076, "bond_order": 0.38, "charge": -0.76, "hydrogen_bonds_accepted": 0, "angle_from_the_leaving_atom": 91}, {"atoms": "Si2–N3", "group": "NH₃", "length_ang": 2.058, "bond_order": 0.39, "charge": -0.77, "hydrogen_bonds_accepted": 0, "angle_from_the_leaving_atom": 89}, {"atoms": "Si2–Si4", "group": "SiH₃", "length_ang": 2.363, "bond_order": 0.88, "charge": 0.28, "angle_from_the_leaving_atom": 117}, {"atoms": "Si2–O7", "group": "O", "length_ang": 1.61, "bond_order": 0.89, "charge": -1.03, "hydrogen_bonds_accepted": 3, "angle_from_the_leaving_atom": 122}]}], "net_reaction": {"about": "That bond's reaction with the neutral reagent, between separate molecules in the continuum with no explicit water, each at 1 mol/L but for water, which is pure. Against eight measured equilibria, ωB97M-V's net reactions are 28 kJ/mol (109%) too favourable for the four in which HF replaces a borate's OH, and 6 (47%) off on average for the rest.", "smiles": "N[Si](N)([SiH3])N[SiH3] + O >> N[SiH3] + N[Si](N)(O)[SiH3]", "free_energy_at_25_C_kJ_per_mol": {"ωB97M-V": -39.8, "PBE0-D3(BJ)": -36.5, "r²SCAN-D4": -43.4, "LC-ωPBE-D3(BJ)": -34.8, "CCSD(T)": -37.1, "ωB97M-V in C-PCM": -43.3}, "energy_without_thermal_terms_by_ωB97M-V_kJ_per_mol": -25.2}, "other_saddles_or_held_points": {"about": "These are the structures' own B3LYP-D4 energies, with no thermal terms, above the reactants' complex. None is on the paths above.", "list": [{"between": ["an adduct", "a side reaction's product"], "is_a_saddle": true, "energy_kJ_per_mol": 15.7, "changing_bonds_ang": ["N–Si 2.10", "N–H 1.24", "O–H 1.28", "O–H 1.02"]}, {"between": ["intermediate 4", "intermediate 1"], "is_a_saddle": true, "energy_kJ_per_mol": 16.5, "changing_bonds_ang": ["N–H 1.26", "O–H 1.85", "O–H 1.25"]}, {"between": ["an adduct", "an adduct"], "is_a_saddle": true, "energy_kJ_per_mol": 20.6, "changing_bonds_ang": ["N–H 1.24", "O–H 1.29"]}, {"between": ["the products' complex", "an adduct"], "is_a_saddle": true, "energy_kJ_per_mol": 25.0, "changing_bonds_ang": ["Si–N 2.72"]}, {"between": ["the products' complex", "intermediate 2"], "is_a_saddle": true, "energy_kJ_per_mol": 26.4, "changing_bonds_ang": ["N–H 1.26", "Si–N 2.19", "O–H 1.26"]}, {"between": ["an adduct", "an adduct"], "is_a_saddle": true, "energy_kJ_per_mol": 32.1, "changing_bonds_ang": ["Si–O 2.62"]}, {"between": ["intermediate 3", "intermediate 1"], "is_a_saddle": true, "energy_kJ_per_mol": 33.1, "changing_bonds_ang": ["N–H 1.20", "O–H 1.33"]}]}, "starts_in_the_search": 9739, "series": ["Si–NHSiH₃, with NH₂ or SiH₃ on the centre, in which what changes is the number of SiH₃ groups on the centre", "Si(SiH₃)(NH₂)₂–NHSiH₃ with each etchant"], "structures_ang": {"the separate cluster": ["N -1.863 0.759 1.102", "Si -0.339 0.239 0.487", "N 1.097 1.177 0.689", "Si 0.111 -1.832 1.507", "N -0.532 0.161 -1.229", "Si 0.711 0.241 -2.428", "H -2.314 1.584 0.705", "H -2.051 0.699 2.101", "H 1.603 1.142 1.572", "H 1.153 2.115 0.291", "H 0.296 -1.729 2.983", "H -1.001 -2.795 1.269", "H 1.352 -2.442 0.951", "H -1.458 -0.099 -1.568", "H 1.833 -0.691 -2.141", "H 0.105 -0.131 -3.733", "H 1.297 1.601 -2.558"], "the reactants' complex": ["N 1.180 0.621 -0.482", "Si 0.322 0.768 1.023", "N -1.321 0.365 0.620", "Si 0.291 2.924 1.960", "N 1.160 -0.292 2.100", "Si 2.132 -1.692 1.789", "O -1.406 -2.709 -0.102", "O -1.329 -0.529 -3.610", "O -1.964 1.485 -1.870", "O 0.458 -1.768 -1.881", "H 0.821 1.187 -1.252", "H 2.194 0.733 -0.447", "H -1.490 -0.625 0.407", "H -2.034 0.677 1.282", "H -0.341 2.939 3.310", "H 1.683 3.432 2.108", "H -0.456 3.884 1.101", "H 0.954 -0.143 3.090", "H 3.186 -1.393 0.789", "H 1.350 -2.847 1.271", "H 2.765 -2.098 3.068", "H -0.907 -3.076 0.644", "H -0.709 -2.421 -0.745", "H -1.584 0.232 -3.027", "H -0.927 -0.124 -4.393", "H -1.773 1.118 -0.960", "H -2.907 1.708 -1.861", "H -0.136 -1.372 -2.562", "H 0.786 -0.983 -1.374"], "saddle 1": ["N -0.158 1.053 1.154", "Si -1.132 0.011 -0.032", "N -2.518 1.020 -0.226", "Si -1.872 -1.970 0.934", "N -0.287 -0.045 -1.523", "Si -0.699 0.735 -3.009", "O 1.200 -0.737 3.061", "O 2.089 2.235 -0.155", "O 3.042 -0.269 -0.415", "O 1.011 -1.437 0.621", "H 0.633 1.541 0.670", "H -0.747 1.776 1.581", "H -3.413 0.613 -0.492", "H -2.456 1.988 -0.542", "H -1.351 -3.159 0.215", "H -3.363 -2.045 0.878", "H -1.492 -2.054 2.368", "H 0.578 -0.585 -1.506", "H 0.325 0.350 -4.012", "H -2.038 0.330 -3.510", "H -0.711 2.219 -2.892", "H 0.531 -1.203 3.584", "H 1.153 -1.157 2.124", "H 1.838 2.539 -1.040", "H 0.270 0.508 1.929", "H 2.512 1.345 -0.297", "H 3.810 -0.452 0.145", "H 0.992 -2.372 0.376", "H 2.254 -0.781 0.013"], "intermediate 1": ["N -2.547 1.247 -0.119", "Si -0.443 0.947 -0.303", "N -0.874 -0.298 -1.454", "Si -0.246 3.200 -0.976", "N -0.458 0.610 1.408", "Si 0.863 0.046 2.365", "O 1.276 0.590 -0.501", "O 1.291 -3.710 0.296", "O -1.353 -2.745 -0.043", "O 2.385 -1.739 -1.246", "H -2.781 1.964 0.574", "H -2.984 1.543 -0.998", "H -1.756 -0.237 -1.958", "H -0.139 -0.576 -2.103", "H -0.088 3.313 -2.457", "H 0.969 3.830 -0.380", "H -1.402 4.070 -0.609", "H -1.330 0.714 1.924", "H 2.038 0.956 2.326", "H 1.350 -1.308 1.996", "H 0.382 -0.018 3.772", "H 1.903 1.234 -0.145", "H 1.524 -3.501 1.213", "H 1.735 -3.002 -0.238", "H -0.457 -3.121 0.102", "H -1.181 -1.888 -0.508", "H -3.030 0.390 0.170", "H 2.007 -0.865 -0.956", "H 3.344 -1.647 -1.153"], "saddle 2": ["N 1.028 1.817 -2.004", "Si 0.620 0.502 -0.460", "N -0.019 -0.557 -1.677", "Si 2.918 0.566 0.100", "N 0.123 -0.729 0.959", "Si 0.772 -2.380 0.975", "O -2.966 -0.199 -1.406", "O -0.282 1.764 0.145", "O -2.009 1.501 2.275", "O -2.410 -0.806 1.147", "H 1.696 1.472 -2.701", "H 0.167 2.048 -2.512", "H -0.249 -1.528 -1.480", "H 0.248 -0.461 -2.653", "H 3.442 1.960 0.005", "H 3.194 0.087 1.483", "H 3.743 -0.259 -0.828", "H -1.076 -0.810 1.035", "H -0.067 -3.195 0.068", "H 0.710 -2.914 2.354", "H 2.173 -2.393 0.492", "H -2.883 -0.467 -0.449", "H -2.029 -0.206 -1.693", "H 1.397 2.703 -1.650", "H -0.852 1.650 0.943", "H 0.371 -0.271 1.844", "H -2.757 2.098 2.125", "H -2.696 -1.592 1.634", "H -2.307 0.599 1.930"], "intermediate 2": ["N -0.741 -2.430 1.758", "Si -0.195 -0.973 0.448", "N -0.897 -1.909 -0.814", "Si 2.052 -1.276 1.125", "N 0.318 0.426 -0.913", "Si 1.314 -0.071 -2.315", "O -2.143 1.925 -1.546", "O -1.057 0.079 1.376", "O -1.331 2.566 0.826", "O 1.249 2.724 0.683", "H -0.356 -3.358 1.554", "H -0.466 -2.195 2.717", "H -1.357 -2.801 -0.656", "H -1.133 -1.538 -1.729", "H 2.975 -0.228 0.608", "H 2.136 -1.240 2.614", "H 2.598 -2.598 0.702", "H 0.788 1.195 -0.395", "H 2.200 -1.178 -1.899", "H 2.120 1.086 -2.764", "H 0.390 -0.512 -3.380", "H -1.939 2.241 -0.601", "H -2.914 1.346 -1.461", "H -1.762 -2.532 1.773", "H -1.164 1.080 1.158", "H -0.563 0.865 -1.255", "H -1.860 3.046 1.477", "H 1.497 3.475 0.124", "H 0.239 2.786 0.788"], "saddle 3": ["N 0.555 1.654 -2.532", "Si 0.200 0.391 -0.956", "N -0.376 -0.776 -2.093", "Si 2.509 0.504 -0.438", "N -0.101 -1.003 0.532", "Si 0.648 -2.615 0.365", "O 0.360 0.500 3.093", "O -0.733 1.514 -0.258", "O -1.847 1.350 1.882", "O -3.029 -0.934 1.212", "H 0.941 2.545 -2.207", "H 1.189 1.297 -3.254", "H -0.482 -0.567 -3.082", "H -0.970 -1.557 -1.830", "H 2.861 -0.112 0.873", "H 3.375 -0.141 -1.467", "H 2.941 1.932 -0.369", "H -1.127 -1.100 0.647", "H -0.290 -3.466 -0.397", "H 0.888 -3.185 1.711", "H 1.930 -2.474 -0.355", "H -0.474 0.922 2.737", "H 1.054 1.163 2.962", "H -0.328 1.883 -3.002", "H -1.294 1.445 0.812", "H 0.203 -0.548 1.411", "H -2.303 2.182 2.070", "H -2.717 -0.027 1.498", "H -3.582 -0.776 0.433"], "intermediate 3": ["N 0.452 1.579 -1.820", "Si 0.428 -0.007 -0.552", "N -0.169 -1.010 -1.855", "Si 2.772 0.148 -0.283", "N 0.359 -1.714 0.681", "Si 0.483 -1.242 2.404", "O -3.033 -1.218 -1.488", "O -0.542 0.749 0.477", "O 0.028 3.189 1.225", "O -2.993 0.092 0.984", "H 1.061 1.497 -2.641", "H -0.495 1.756 -2.172", "H 0.032 -2.009 -1.823", "H -0.046 -0.686 -2.813", "H 3.353 -0.993 0.481", "H 3.448 0.168 -1.614", "H 3.180 1.399 0.417", "H 1.052 -2.424 0.419", "H 1.027 -2.402 3.153", "H -0.861 -0.913 2.912", "H 1.428 -0.114 2.528", "H -3.132 -0.801 -0.603", "H -2.063 -1.143 -1.662", "H 0.728 2.431 -1.321", "H -2.020 0.333 0.820", "H -0.555 -2.149 0.506", "H -0.210 2.252 0.931", "H -2.981 -0.500 1.750", "H -0.730 3.732 0.962"], "saddle 4": ["N 0.427 1.612 -2.152", "Si 0.392 0.219 -0.797", "N -0.161 -1.006 -1.903", "Si 2.704 0.229 -0.338", "N 0.317 -1.782 0.830", "Si 0.463 -1.161 2.461", "O -2.993 -1.404 -1.477", "O -0.608 0.907 0.224", "O 0.153 2.803 1.893", "O -2.994 0.107 0.878", "H 1.057 1.436 -2.944", "H -0.511 1.759 -2.545", "H 0.101 -1.970 -1.706", "H -0.034 -0.830 -2.900", "H 3.175 -1.009 0.337", "H 3.458 0.350 -1.620", "H 3.101 1.389 0.507", "H 1.013 -2.482 0.564", "H 0.935 -2.206 3.410", "H -0.862 -0.678 2.902", "H 1.452 -0.059 2.486", "H -3.108 -0.933 -0.621", "H -2.037 -1.260 -1.679", "H 0.706 2.512 -1.745", "H -2.051 0.402 0.657", "H -0.606 -2.168 0.619", "H -0.133 2.088 1.248", "H -2.911 -0.407 1.694", "H -0.445 3.543 1.721"], "the products' complex": ["N -0.830 -2.546 -1.468", "Si -0.324 -0.591 -0.844", "N 1.023 -0.735 -1.951", "Si -2.441 0.160 -1.565", "N -1.302 2.111 1.830", "Si -0.271 2.125 3.233", "O -0.242 -1.369 0.657", "O 0.200 0.973 -0.297", "O 3.212 -1.638 -0.421", "O 2.733 0.896 0.822", "H -0.061 -3.201 -1.293", "H -1.065 -2.620 -2.462", "H 0.955 -1.361 -2.751", "H 1.429 0.150 -2.253", "H -2.288 1.186 -2.639", "H -3.180 0.826 -0.454", "H -3.350 -0.892 -2.110", "H 1.830 0.978 0.430", "H 0.874 3.019 2.939", "H -0.925 2.595 4.485", "H 0.201 0.736 3.449", "H -0.348 1.381 0.420", "H 0.061 -0.788 1.370", "H -1.636 -2.901 -0.947", "H -2.115 1.492 1.873", "H -1.617 3.022 1.489", "H 2.449 -1.382 -1.009", "H 3.045 0.034 0.475", "H 3.983 -1.663 -1.007"], "intermediate 4": ["N -1.305 1.297 0.312", "Si -0.187 -0.252 -0.502", "N 0.883 -1.784 -1.365", "Si -0.916 0.365 -2.664", "N -1.147 -1.429 0.352", "Si -2.361 -1.331 1.576", "O 1.149 0.388 0.130", "O 3.569 -0.639 0.152", "O 1.647 2.940 -0.356", "O 1.102 0.826 2.763", "H -1.193 1.378 1.328", "H -2.310 1.315 0.110", "H 0.339 -2.463 -1.907", "H 1.386 -2.314 -0.645", "H -1.869 1.511 -2.671", "H 0.232 0.743 -3.537", "H -1.600 -0.779 -3.336", "H 1.462 1.973 -0.160", "H -3.586 -0.624 1.113", "H -2.725 -2.714 1.968", "H -1.882 -0.595 2.779", "H 2.640 -0.251 0.147", "H 0.297 0.394 3.086", "H -0.922 2.169 -0.065", "H 3.955 -0.343 0.989", "H -0.931 -2.398 0.118", "H 1.565 3.384 0.500", "H 1.104 0.646 1.778", "H 1.604 -1.413 -1.992"]}, "run_times": ["search by a learned potential (OrbMol-v2) plus a model of solvation (29 atoms): 992 s on 32 vCPUs (AMD EPYC).", "convergence of saddles, with the descents to their ends, by B3LYP-D4 in C-PCM water, in PySCF, 12 runs (29 atoms): 337 to 1,123 s each on 8 vCPUs (AMD EPYC, Intel Xeon).", "relaxation of the lowest candidates by B3LYP-D4 in C-PCM water, in PySCF, 6 runs (29 atoms): 343 to 639 s each on 8 vCPUs (AMD EPYC, Intel Xeon).", "vibrations by B3LYP-D4 in C-PCM water, in PySCF, 11 runs (17 to 29 atoms): 169 to 2,004 s each on 16 vCPUs (AMD EPYC, Intel Xeon).", "def2-TZVPD single points in PySCF, in four functionals in SMD water, and in ωB97M-V also in C-PCM and a vacuum, 18 runs (3 to 29 atoms): 18 to 1,126 s each on 4 vCPUs (AMD EPYC, Intel Xeon).", "search by a learned potential (OrbMol-v2) plus a model of solvation, 3 runs (12 to 17 atoms): 105 to 287 s each on 16 vCPUs (AMD EPYC, Intel Xeon).", "relaxation of the lowest candidates by B3LYP-D4 in C-PCM water, in PySCF, 5 runs (3 to 17 atoms): 17 to 209 s each on 4 vCPUs (AMD EPYC).", "vibrations by B3LYP-D4 in C-PCM water, in PySCF, 4 runs (3 to 13 atoms): 7 to 235 s each on 4 vCPUs (AMD EPYC, Intel Xeon).", "search by a learned potential (OrbMol-v2) plus a model of solvation, 2 runs (3 to 7 atoms): 10 to 22 s each on 4 vCPUs (AMD EPYC)."]}